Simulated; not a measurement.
{"formula": "Ag3SbS3", "space_group": "P2_1/c", "property": "spin–orbit splittings at the band edges", "method": {"name": "r²SCAN with spin–orbit coupling", "program": "dft", "known_error": "In our tests on 11 semiconductors with no atom heavier than tellurium, r²SCAN's split-off energies were typically 5% under the measured ones (in Carrier and Wei, arXiv:cond-mat/0403409), while its gaps are usually too narrow, and its spin splittings have had only one test against measurement (Sakano et al., arXiv:1205.3005)."}, "notes": ["The bands, and so the gap, were made self-consistent with spin–orbit coupling, with no atom moved.", "The crystal has an inversion, which with time reversal keeps every level twofold, so no band's spins are split.", "Coordinates of k are in the reciprocal axes of the conventional cell.", "The remaining notes are on the crystal's structure and ground state.", "r²SCAN puts Cu's and Ag's filled d levels too high, so such a compound's gap is typically 0.6 to 1.1 eV too narrow, and can close."], "values": {"r²SCAN_gap_without_the_coupling_eV": 1.73, "r²SCAN_gap_with_the_coupling_eV": 1.72, "valence_top_at": "near k = (0.31, 0, 0.26)", "conduction_bottom_at": "Γ", "valence_spin_splitting_meV": 0, "valence_spin_splitting_coefficient_α_eV_Å": 0, "conduction_spin_splitting_meV": 0, "conduction_spin_splitting_coefficient_α_eV_Å": 0}, "measured": ["Measured on Ag3SbS3 (R3c): band gap 1.9 eV (approximate).", "Measured on Ag3SbS3 (R3c): band gap 1.77 eV (single crystal, thermal gap from intrinsic conductivity, conductivity vs temperature).", "Measured on Ag3SbS3 (pyrargyrite, R3c): optical gap 1.93 eV (single crystal, 300 K, synthetic crystal, absorption edge)."], "structure": {"cell": {"a": 6.91, "b": 16.024, "c": 6.275, "beta": 116.4}, "sites": [["Ag", "4e", 0.0161, 0.2428, 0.3038], ["Ag", "4e", 0.0959, 0.5999, 0.5344], ["Ag", "4e", 0.424, 0.1888, 0.202], ["Sb", "4e", 0.3018, 0.0527, 0.6727], ["S", "4e", 0.0367, 0.6359, 0.9487], ["S", "4e", 0.2752, 0.0556, 0.2651], ["S", "4e", 0.4517, 0.6689, 0.6355]], "relaxed_in": "r²SCAN", "starting_structure": "a measured one from the Crystallography Open Database"}, "ground_state": {"method": "r²SCAN", "program": "dft", "energy_above_hull_meV_per_atom": 0, "magnetic_order": "none"}, "notes_on_the_results": {"notes": ["Without the coupling, neither edge is a threefold level that lies clear of the other bands, so no split-off energy is given."]}, "run_times": {"this_property": ["r²SCAN+SOC single point with band energies (28 atoms, 16 k-points, with a search for the band edges over many further k-points): 47 s on 16 vCPUs (AMD EPYC)."]}}